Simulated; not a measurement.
{"formula": "C8H4Br2O2", "space_group": "C2/c", "property": "band gap", "method": {"name": "HSE06, without phonons or spin–orbit coupling, but for the values that name the coupling", "program": "dft", "known_error": "In our tests on crystals of molecules or rare-gas atoms, HSE06's gap was 2 to 4.6 eV narrower than our G₀W₀'s and 3.8 narrower than one measured band gap, though 0.3 above one edge of absorption."}, "notes": ["Coordinates of k are in the reciprocal axes of the conventional cell."], "structure": {"cell": {"a": 17.2, "b": 3.794, "c": 13.747, "beta": 115.36}, "sites": [["C", "8f", 0.009, 0.223, 0.3897], ["C", "8f", 0.0283, 0.3187, 0.307], ["C", "8f", 0.1165, 0.4304, 0.3587], ["C", "8f", 0.1436, 0.3963, 0.4665], ["H", "8f", 0.0482, 0.1177, 0.1075], ["H", "8f", 0.2031, 0.4525, 0.5353], ["O", "8f", 0.0779, 0.2686, 0.4862], ["Br", "8f", 0.1825, 0.3945, 0.7909]], "relaxed_in": "r²SCAN+rVV10", "starting_structure": "a measured one from the Crystallography Open Database"}, "values": {"band_gap_eV": 4.59, "gap_type": "indirect", "valence_top_at": "zone-boundary point k = (1, 0, 0)", "conduction_bottom_at": "zone-boundary point k = (0.5, 0.5, 0)", "least_direct_gap_eV": 4.69, "least_direct_gap_at": "zone-boundary point k = (1, 0, 0)", "band_gap_with_spin_orbit_eV": 4.59}, "ground_state": {"method": "r²SCAN+rVV10", "program": "dft", "energy_above_hull_meV_per_atom": 384, "band_gap_eV": 3.75, "magnetic_order": "none"}, "notes_on_the_results": {"notes": ["Spin–orbit coupling doesn't change the gap in r²SCAN on this structure, and so is taken not to change HSE06's."]}, "run_times": {"this_property": ["HSE06 single point with band energies (32 atoms, 24 k-points, bands at 3 k-points): 20 s on 16 vCPUs (AMD EPYC).", "r²SCAN single point (32 atoms, 36 k-points): 11 s on 4 vCPUs (AMD EPYC).", "r²SCAN single point (32 atoms, 120 k-points): 8 s on 16 vCPUs (AMD EPYC).", "r²SCAN single point with band energies, 2 runs (32 atoms, 36 k-points): 6 s (bands at 12 k-points) and 12 s (bands at 63 k-points) on 16 vCPUs (AMD EPYC).", "r²SCAN+SOC single point with band energies (32 atoms, 36 k-points, with a search for the band edges over many further k-points): 19 s on 16 vCPUs (AMD EPYC).", "Together these used 18 vCPU-minutes.", "Of these, the runs added for a study of the band edges with spin–orbit coupling (methods run: r²SCAN, r²SCAN+SOC) used 13 vCPU-minutes.", "A calculation may also rest on runs that weren't added for it."]}}